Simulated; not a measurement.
{"formula": "CaLaIn2", "space_group": "P4/mmm", "property": "plasma frequency and Fermi velocity", "method": {"name": "r²SCAN", "program": "The DFT code and BoltzTraP2 26.3.1", "known_error": "In our tests on 28 metals, its plasma frequencies missed the measured ones by 13% in the median and were mostly too high, most of all in the magnets Fe and FeSn, at 1.7 and 2.6 times the measured."}, "notes": ["BoltzTraP2 interpolated the bands from 1035 irreducible k-points. The sums over the Fermi surface are at 300 K, without spin–orbit coupling. The plasma frequency is Drude's, unscreened. All electrons are taken to have one mean free path λ, which isn't calculated. Correlations that make electrons heavier are left out."], "values": {"plasma_frequency_eV": 4.04, "rms_fermi_velocity_1e5_m_per_s": 5.99, "resistivity_times_mean_free_path_1e-16_ohm_m2": 19.1, "lowest_plasma_frequency_eV": 3.68, "highest_plasma_frequency_eV": 4.68, "resistivity_times_mean_free_path_along_best_axis_1e-16_ohm_m2": 14.4, "resistivity_times_mean_free_path_along_worst_axis_1e-16_ohm_m2": 22.8}, "structure": {"cell": {"a": 5.48, "c": 4.001}, "sites": [["Ca", "1a", 0, 0, 0], ["La", "1c", 0.5, 0.5, 0], ["In", "2e", 0, 0.5, 0.5]], "relaxed_in": "r²SCAN", "starting_structure": "a calculated one from the Alexandria database"}, "ground_state": {"method": "r²SCAN", "program": "dft", "energy_above_hull_meV_per_atom": 19, "magnetic_order": "none"}, "notes_on_the_results": {"notes": ["The plasma frequency is 3.68 eV in the ab plane and 4.68 along c, with a root mean square of 4.04. On their own k-mesh, these sums have 0.52 states per eV and atom at the Fermi level.", "The resistivity times λ is 22.8 × 10⁻¹⁶ Ω m² in the ab plane and 14.4 along c, with a harmonic mean of 19.1.", "The remaining notes are on the crystal's structure and ground state.", "Another structure of this formula, one built by analogy with a form of CaCeIn₂, in space group Fm-3m, lies 12 meV per atom below the crystal."]}, "run_times": {"this_property": ["r²SCAN single point with band energies, 6 runs (4 atoms, 350 k-points): from 15 s (bands at 70 k-points) to 22 s (bands at 320 k-points) on 4 vCPUs (Intel Xeon), summing to 1.8 min.", "r²SCAN single point with band energies (4 atoms, 350 k-points, bands at 1,035 k-points): 11 s on 16 vCPUs (Intel Xeon).", "BoltzTraP2, band interpolation and Boltzmann transport, 4 runs (4 atoms, 4 bands): from 7 s (70 irreducible k-points) to 12 s (1,035 irreducible k-points) on 4 vCPUs (AMD EPYC), summing to 33 s.", "Together these used 12 vCPU-minutes."]}}